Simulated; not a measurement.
{"formula": "Pd2ZrAl", "space_group": "R-3m", "property": "relaxed structure and formation energy", "method": {"name": "r²SCAN", "program": "dft", "known_error": "On alloys and other crystals with few anions or none in our tests, it missed measured formation enthalpies by 0.05 eV per atom and volumes by 1.5% on average. Its competing phases and elements may have used any of our builds. Put on one zero, their energies agreed within 0.13 meV per atom in nine of ten, but about one magnetic run in fifty ended in another state."}, "notes": ["A learned potential took the relaxation's first steps, and DFT finished it. No distortion of lower symmetry was looked for, except any that an order of spins or orbitals brings, so the crystal may be unstable against one.", "The hull is built from a list of measured and predicted phases of these elements, in the same method. Most of those were relaxed by a learned potential and then loosely by DFT, which in a few left the potential's cell as it was.", "In our tests the cohesive energies of 22 transition metals missed by 0.4 eV per atom on average, and a compound carries its elements' errors in proportion.", "The states at the Fermi level are averaged over about 0.1 eV."], "values": {"formation_energy_eV_per_atom": -0.832, "energy_above_hull_meV_per_atom": 22, "cohesive_energy_eV_per_atom": 5.2, "band_gap_eV": 0.0, "states_at_fermi_level_per_eV_per_atom": 0.52, "unenhanced_sommerfeld_coefficient_mJ_per_K2_per_mol_of_atoms": 1.23, "density_g_per_cm3": 8.27, "volume_Å3_per_atom": 16.62, "magnetic_order": "none", "dimensions_of_bonding": 3, "is_polar": false, "nearest_neighbours_Å": {"Pd–Al": 2.7, "Pd–Zr": 2.75}, "neighbours": {"Pd": "4 Al (3 at 2.70 and 1 at 3.04 Å), 4 Zr (1 at 2.75 and 3 at 2.81 Å) and 3 Pd at 3.05 Å", "Zr": "8 Pd (2 at 2.75 and 6 at 2.81 Å) and 6 Al at 3.22 Å", "Al": "8 Pd (6 at 2.70 and 2 at 3.04 Å) and 6 Zr at 3.22 Å"}, "lowest_mixture_of_other_formulas": [{"formula": "Zr6Pd16Al7", "space_group": "Fm-3m", "share_of_atoms": 0.695, "formation_energy_eV_per_atom": -0.877, "structure_is_by_analogy": true}, {"formula": "ZrPdAl", "space_group": "P-62c", "share_of_atoms": 0.247, "formation_energy_eV_per_atom": -0.801, "structure_is_by_analogy": true}, {"formula": "Zr7Pd10", "space_group": "Cmce", "share_of_atoms": 0.058, "formation_energy_eV_per_atom": -0.75, "structure_is_by_analogy": true}], "energy_above_that_mixture_meV_per_atom": 18}, "measured": ["Measured on Pd2ZrAl (Heusler, Fm-3m): band gap 0 eV (a metal, no gap)."], "structure": {"cell": {"a": 4.461, "c": 11.574}, "sites": [["Pd", "6c", 0, 0, 0.2372], ["Zr", "3a", 0, 0, 0], ["Al", "3b", 0, 0, 0.5]], "relaxed_in": "r²SCAN", "before_relaxation": {"source": "a calculated one from the Alexandria database", "space_group": "R-3m", "cell": {"a": 4.491, "c": 11.653}, "sites": [["Pd", "6c", 0, 0, 0.2373], ["Zr", "3a", 0, 0, 0], ["Al", "3b", 0, 0, 0.5]]}}, "notes_on_the_results": {"notes": ["The formation energy is relative to fcc Pd (ferromagnetic in r²SCAN, unlike the real metal; the moments lower that metal by about 10 meV per Pd atom), ω-Zr (lower in r²SCAN than its usual form) and fcc Al.", "The crystal lies 22 meV per atom above another structure of this formula, one from OQMD in space group P6_3/mmc. That structure has a formation energy of −0.855 eV per atom and 17.0 Å³ per atom, and is listed with 8 atoms in its primitive cell. On its own mesh of k-points, that structure's gap is zero in r²SCAN.", "Another structure of this formula, one from the Materials Project in space group Fm-3m, lies 4 meV per atom above the crystal, which counts as a tie, and has nearly the same volume.", "No lower state came from starting with parallel or opposed spins."]}, "run_times": {"relaxation_and_ground_state": ["The learned potential PET-MAD, first guess at the structure, which DFT may not use (4 atoms): 12 s on 4 vCPUs (AMD EPYC).", "r²SCAN single point, 8 runs: from 5 s (4 atoms, 8×8×8 k-mesh, light settings) to 43 s (8 atoms, 256 k-points, spin-polarised, light settings) on 4 vCPUs (Intel Xeon), summing to 2.5 min.", "r²SCAN relaxation, 2 runs (4 atoms, 9×9×9 k-mesh): 12 s (4 steps) and 34 s (7 steps) on 4 vCPUs (Intel Xeon).", "r²SCAN relaxation (4 atoms, 15×15×15 k-mesh, 6 steps): 12 s on 16 vCPUs (Intel Xeon).", "r²SCAN single point with band energies (4 atoms, 9×9×9 k-mesh, bands at 360 k-points): 18 s on 4 vCPUs (Intel Xeon).", "Together these used 18 vCPU-minutes."]}}